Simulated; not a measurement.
{"formula": "KF", "space_group": "Fm-3m", "property": "the optical frequencies, with the atoms that move in each", "method": {"name": "lattice dynamics at Γ, starting from the crystal as relaxed in AM05", "program": "VASP 6.6.1", "run_in": "AM05", "as_run": ["VASP calculated the vibrations at Γ from displacements in AM05, for the relaxed crystal."], "in_general": "The harmonic frequencies at the zone centre of the primitive cell are calculated in the ground state's own method and magnetic order, for a metal or an insulator. They leave out the longitudinal shift, anharmonicity and the rest of the zone, so they can't show that a crystal is stable. Against 15 or more crystals' measurements, r²SCAN's and HSE06's highest frequency was typically 2 or 3% off, more if soft. Our DFT code gives the force constants, or VASP the forces on displaced atoms, from which our own scripts take them. The scripts impose the crystal's symmetry and the acoustic sum rule, and find the modes."}, "notes": ["VASP calculated the vibrations at Γ from displacements in AM05, for the relaxed crystal."], "structure": {"cell": {"a": 5.373}, "sites": [["K", "4a", 0, 0, 0], ["F", "4b", 0.5, 0.5, 0.5]], "relaxed_in": "AM05", "starting_structure": "a measured one from the Crystallography Open Database"}, "values": {"lowest_optical_vibration_at_Γ_in_cm⁻¹": 162, "highest_vibration_at_Γ_without_the_longitudinal_shift_in_cm⁻¹": 162}, "notes_on_the_results": {"notes": ["Optical vibrations at Γ in cm⁻¹: 162 (×3). Its kinetic energy is 67% F and 33% K. In a polar crystal these are the transverse frequencies.", "Each element's frequency in cm⁻¹, if one of its atoms moved in every primitive cell, all in step, with the other atoms held, as a root mean square over sites and directions: K 93 and F 133. That leaves out the forces between an atom and its own copies, the nearest 3.8 Å away, so an atom that moved alone could be far faster. The root mean square of all the frequencies at Γ, with the three acoustic ones as zero, is 115 cm⁻¹."]}, "run_times": {"this_calculation": ["VASP, AM05 forces in one displaced cell for Γ phonons, 2 runs (2 atoms, 6×6×6 k-mesh): 12 to 13 s each on 16 vCPUs (AMD EPYC)."]}}